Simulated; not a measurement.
{"formula": "Fe4Ni3", "space_group": "P6/mmm", "property": "relaxed structure and formation energy", "method": {"name": "r²SCAN", "program": "dft", "known_error": "On magnetic metals in our tests, it missed measured formation enthalpies by 0.08 eV per atom and volumes by 2% on average. Its competing phases and elements may have used any of our builds. Put on one zero, their energies agreed within 0.13 meV per atom in nine of ten, but about one magnetic run in fifty ended in another state."}, "notes": ["A learned potential took the relaxation's first steps, and DFT finished it. No distortion of lower symmetry was looked for, except any that an order of spins or orbitals brings, so the crystal may be unstable against one.", "The hull is built from a list of measured and predicted phases of these elements, in the same method. Most of those were relaxed by a learned potential and then loosely by DFT, which in a few left the potential's cell as it was.", "In our tests the cohesive energies of 22 transition metals missed by 0.4 eV per atom on average, and a compound carries its elements' errors in proportion.", "The states at the Fermi level are averaged over about 0.1 eV.", "A label such as Fe1 counts that element's sites, in the structure's order.", "The formation energy is relative to ferromagnetic bcc Fe and ferromagnetic fcc Ni.", "r²SCAN puts the magnetic metals Cr, Fe and Co too low in energy beside many of their compounds, so one that has been made can seem unstable, most of all where that element is among its competing phases. In our tests, the formation energies of CoSb, Co₂P, Zr₂Co, HfCo₂, FeGe, FeSi and Cr₃Si lay about 0.1 to 0.2 eV per atom above measured ones, but those of Pt's alloys with Cr or Fe (CrPt₃, FePt, FePt₃ and Fe₃Pt) lay about as far below.", "r²SCAN can give a metal moments that are too large, or that the real one lacks, and can choose the wrong order."], "structure": {"cell": {"a": 4.565, "c": 4.488}, "sites": [["Fe", "2c", "1/3", "2/3", 0], ["Fe", "2e", 0, 0, 0.2448], ["Ni", "3g", 0.5, 0, 0.5]], "relaxed_in": "r²SCAN", "before_relaxation": {"source": "a calculated one from the Alexandria database", "space_group": "P6/mmm", "cell": {"a": 4.593, "c": 4.487}, "sites": [["Fe", "2c", "1/3", "2/3", 0], ["Fe", "2e", 0, 0, 0.2431], ["Ni", "3g", 0.5, 0, 0.5]]}}, "values": {"formation_energy_eV_per_atom": -0.006, "energy_above_hull_meV_per_atom": 87, "cohesive_energy_eV_per_atom": 4.67, "band_gap_eV": 0.0, "states_at_fermi_level_per_eV_per_atom": 0.48, "unenhanced_sommerfeld_coefficient_mJ_per_K2_per_mol_of_atoms": 1.13, "density_g_per_cm3": 8.19, "volume_Å3_per_atom": 11.57, "magnetic_order": "ferromagnetic", "kind_of_order_is_decided_in_this_method": true, "net_moment_μB_per_formula_unit": 13.48, "dimensions_of_bonding": 3, "is_polar": false, "nearest_neighbours_Å": {"Fe–Fe": 2.2, "Ni–Ni": 2.28, "Fe–Ni": 2.55}, "neighbours": {"Fe1": "6 Ni at 2.60 Å and 9 Fe (3 at 2.64 and 6 at 2.86 Å)", "Fe2": "8 Fe (1 at 2.20, 1 at 2.29 and 6 at 2.86 Å) and 6 Ni at 2.55 Å", "Ni": "4 Ni at 2.28 Å and 8 Fe (4 at 2.55 and 4 at 2.60 Å) [icosahedron]"}, "lowest_mixture_of_other_formulas": [{"formula": "FeNi", "space_group": "P4/mmm", "share_of_atoms": 0.816, "formation_energy_eV_per_atom": -0.105, "structure_is_from": "the Materials Project"}, {"formula": "Fe8Ni", "space_group": "I4/mmm", "share_of_atoms": 0.184, "formation_energy_eV_per_atom": -0.044, "structure_is_from": "Alexandria"}], "energy_above_that_mixture_meV_per_atom": 87}, "notes_on_the_results": {"notes": ["Another structure of this formula, one from Alexandria in space group P-1, lies 58 meV per atom below the crystal. That structure has a formation energy of −0.064 eV per atom and 11.3 Å³ per atom, and is listed with 14 atoms in its primitive cell. On its own mesh of k-points, that structure's gap is zero in r²SCAN."]}, "run_times": {"relaxation_and_ground_state": ["The learned potential PET-OMat, first guess at the structure, which DFT may not use (7 atoms): 8 s on 4 vCPUs (AMD EPYC).", "r²SCAN single point, 15 runs: from 7 s (7 atoms, 5×5×5 k-mesh, spin-polarised) to 21 s (14 atoms, 405 k-points, spin-polarised, light settings) on 4 vCPUs (AMD EPYC), summing to 3.5 min.", "r²SCAN single point, 8 runs (spin-polarised): from 14 s (14 atoms, 450 k-points, light settings) to 44 s (28 atoms, 324 k-points, light settings) on 16 vCPUs (AMD EPYC), summing to 2.9 min.", "r²SCAN relaxation, 4 runs (spin-polarised): from 8 s (7 atoms, 576 k-points, 5 steps) to 25 s (14 atoms, 224 k-points, 6 steps) on 16 vCPUs (AMD EPYC), summing to 62 s.", "r²SCAN single point (14 atoms, 405 k-points, spin-polarised, light settings): 31 s on 16 vCPUs (AMD EPYC).", "r²SCAN single point with band energies (7 atoms, 11×11×11 k-mesh, bands at 236 k-points, spin-polarised): 14 s on 16 vCPUs (AMD EPYC).", "Together these used 90 vCPU-minutes."]}}